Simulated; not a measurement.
{"formula": "Bi2Fe2Ga2O9", "space_group": "Pbam", "property": "surface energy and band edges", "of": {"face": "(0 1 0)", "termination": "Bi, with 2 O at 0.29 Å and Ga at 1.36 Å beneath it as cut"}, "method": {"name": "r²SCAN+U (U = 2.5 eV on Fe) on a slab, with HSE06 for the band edges that are marked so", "program": "dft", "known_error": "Magnets with a gap are untested, and on ten faces of other crystals ionisation energies were on average 0.8 eV too low in r²SCAN and 0.4 eV off in HSE06, and up to 1.7 and 1.1 too low. No slab in those tests had a U."}, "notes": ["The slab was started in the crystal's magnetic order, and no other was tried at the face.", "The band edges are the crystal's own, and leave out the face's states in the gap.", "The moments are sizes, for each element's outermost atoms, however deep those lie. Each is within a sphere whose radius is about 0.4 of its atom's shortest bond, so a change in that bond at the face changes the value by that alone.", "The cut isn't flat, but goes round some atoms.", "With a U, the d or f electrons at a face may have several states, and no other was sought.", "The slab is bare and stoichiometric. A learned potential (PET-OMat) chose its cut and starting positions, from which r²SCAN+U relaxed it, with its middle held. A reconstruction may have been missed.", "The remaining notes are on the crystal's structure and ground state.", "In our tests on oxides, the gap in r²SCAN with a U missed measured ones by 0.5 eV on average, and was about as often too wide as too narrow.", "r²SCAN+U can choose the wrong magnetic order, or give one to a crystal that really has none."], "caution": "The crystal's structure or ground state is in some doubt; see the notes after the results.", "values": {"surface_energy_J_per_m2": 0.78, "ionisation_energy_eV": 5.63, "electron_affinity_eV": 3.47, "ionisation_energy_hse06_eV": 6.35, "electron_affinity_hse06_eV": 3.18, "gap_at_face_eV": 1.92, "filled_surface_states_above_valence_top_eV": 0.25, "tensile_surface_stress_averaged_over_directions_N_per_m": 1.1, "outer_atoms_move_out_from_slab_middle_A": {"Bi": -0.12}, "moment_within_spheres_of_topmost_atoms_μB": {"Fe": 3.93}, "their_moment_within_spheres_in_the_crystal_μB": {"Fe": 3.98}}, "structure": {"cell": {"a": 8.045, "b": 8.4, "c": 5.966}, "sites": [["Bi", "4g", 0.1801, 0.3235, 0], ["Fe", "4e", 0, 0, 0.2591], ["Ga", "4h", 0.1469, 0.6617, 0.5], ["O", "2d", 0, 0.5, 0.5], ["O", "4g", 0.1522, 0.0654, 0], ["O", "4h", 0.1357, 0.0938, 0.5], ["O", "8i", 0.1281, 0.7891, 0.2441]], "relaxed_in": "r²SCAN+U (U = 2.5 eV on Fe)", "starting_structure": "a calculated one from the Open Quantum Materials Database", "slab": {"atoms": 90, "thickness_A": 25.2, "surface_cell": {"a": 5.97, "b": 8.04, "gamma": 90.0}}}, "ground_state": {"method": "r²SCAN+U", "program": "dft", "energy_above_hull_meV_per_atom": 8, "magnetic_order": "antiferromagnetic"}, "notes_on_the_results": {"notes": ["The cut breaks 8.3 Fe–O (2.05 Å) and 4.2 Bi–O (2.44 Å) bonds per nm², besides 8.3 Bi–O (3.03 Å) contacts, for the two new faces together.", "The values leave out spin–orbit coupling, which takes the crystal's gap from 2.17 to 2.16 eV, and can move both band edges.", "The remaining notes are on the crystal's structure and ground state.", "In rougher runs, whose k-points may differ, another magnetic order lies only 2.8 meV per Fe above the one that is given, and has a gap in r²SCAN+U that is about 0.4 eV wider."]}, "run_times": {"this_property": ["The learned potential PET-OMat, first guess at the structure, which DFT may not use (30 atoms): 12 s on 4 vCPUs (Intel Xeon).", "The learned potential PET-OMat, screening and relaxations of candidate slabs, 4 runs: from 77 s (at most 96 atoms, 1 face) to 6.2 min (at most 96 atoms, 10 faces) on 16 vCPUs, summing to 14 min.", "r²SCAN+U relaxation in a fixed cell, 6 runs (spin-polarised, cell with vacuum): from 56 s (60 atoms, 4 k-points, 6 steps) to 2.3 min (90 atoms, 6 k-points, 7 steps) on 16 vCPUs (AMD EPYC), summing to 9.8 min.", "r²SCAN+U single point, 12 runs (spin-polarised): from 15 s (30 atoms, 36 k-points) to 2.0 min (90 atoms, 12 k-points, cell with vacuum) on 16 vCPUs (AMD EPYC), summing to 9.7 min.", "r²SCAN+U single point with band energies, 3 runs (90 atoms, spin-polarised, cell with vacuum): from 2.7 min (9 k-points, bands at 20 k-points) to 4.9 min (12 k-points, bands at 22 k-points) on 16 vCPUs (AMD EPYC), summing to 11 min.", "r²SCAN+U single point with band energies (30 atoms, 16 k-points, bands at 1 k-point, spin-polarised): 32 s on 4 vCPUs (AMD EPYC).", "HSE06 single point with band energies (30 atoms, 16 k-points, bands at 1 k-point, spin-polarised): 63 s on 16 vCPUs (AMD EPYC).", "HSE06 single point, 3 runs (60 atoms, spin-polarised, cell with vacuum): from 2.9 min (4 k-points) to 5.8 min (6 k-points) on 16 vCPUs (AMD EPYC), summing to 14 min.", "Together these used 16 vCPU-hours.", "These runs were for 3 cuts of its faces together."]}}